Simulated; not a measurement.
{"series": "desorption of a radical, as the face changes (reaction: H* → H(g); crystal: GaAs; cover of the other sites: none; other atom's group: nothing)", "what_changes": "the face", "about": "These values are gathered from the members' own records, and the series may have further members that aren't given here. A pair of members is compared in the methods that have both. The methods disagree on it if two put it in opposite orders, each by more than any stated margin, and it's otherwise too close to tell if one is within that margin. Signs are counted likewise. A percentage is null where the mean size is within the margin. Agreement between methods doesn't show that they're right.", "quantities": [{"quantity": "the desorption energy, in eV", "methods_and_checks": ["Plane-wave PAW DFT on slabs in the DFT code, with no zero-point terms. A learned potential proposed the structures, r²SCAN+rVV10 converged them, and any other method is a single point on those. Too few measurements were found to check this sort of step. Against the measured barrier to methyl's desorption from GaAs(001), whose face and coverage needn't be ours, r²SCAN+rVV10 was 0.37 eV too low (19% of its size). On the same structures the error was 0.26 eV (13%) in HSE06-D3(BJ), 0.36 eV (18%) in rev-vdW-DF2, 0.74 eV (38%) in RPBE. RPBE has no dispersion term, so can put a state that dispersion binds, as it does a large adsorbed molecule, far too high. The methods' agreement is therefore also counted without it."], "members": [{"member": "(001)-c(4×4)α, at a surface Ga atom", "note": "The program warned of one of its states in HSE06-D3(BJ).", "r²SCAN+rVV10": 2.17, "HSE06-D3(BJ)": 1.89, "rev-vdW-DF2": 2.25, "RPBE": 2.05}, {"member": "(001)-c(4×4)β, at a surface As atom", "note": "Its own record lists a doubt.", "r²SCAN+rVV10": 1.74, "HSE06-D3(BJ)": 1.68, "rev-vdW-DF2": 1.71, "RPBE": 1.51}, {"member": "(001)-β2(2×4), at a surface As atom", "r²SCAN+rVV10": 1.8, "HSE06-D3(BJ)": 1.73, "rev-vdW-DF2": 1.82, "RPBE": 1.59}, {"member": "(110), at a surface Ga atom", "r²SCAN+rVV10": 1.65, "HSE06-D3(BJ)": 1.51, "rev-vdW-DF2": 1.67, "RPBE": 1.43}, {"member": "(111)A-2×2, at a surface Ga atom", "r²SCAN+rVV10": 1.83, "HSE06-D3(BJ)": 1.53, "rev-vdW-DF2": 1.95, "RPBE": 1.78}, {"member": "(111)B-2×2, at a surface As adatom", "note": "Its own record lists a doubt.", "r²SCAN+rVV10": 1.29, "HSE06-D3(BJ)": 1.16, "rev-vdW-DF2": 1.34, "RPBE": 1.16}], "agreement": {"margin": 0.03, "all methods but RPBE": {"on_each_member's_sign": {"agree": 6, "disagree": 0}, "on_each_pair's_order": {"agree": 12, "disagree": 2, "too_close_to_tell": 1}}, "all methods": {"on_each_member's_sign": {"agree": 6, "disagree": 0}, "on_each_pair's_order": {"agree": 12, "disagree": 2, "too_close_to_tell": 1}}, "HSE06-D3(BJ) against r²SCAN+rVV10": {"on_each_member's_sign": {"agree": 6, "disagree": 0}, "on_each_pair's_order": {"agree": 12, "disagree": 1, "too_close_to_tell": 2}, "mean_difference": -0.163, "mean_absolute_difference_as_percent_of_the_mean_size": 9.4, "mean_absolute_difference_in_changes_between_members_as_percent_of_their_mean_size": 36.8}, "rev-vdW-DF2 against r²SCAN+rVV10": {"on_each_member's_sign": {"agree": 6, "disagree": 0}, "on_each_pair's_order": {"agree": 14, "disagree": 0, "too_close_to_tell": 1}, "mean_difference": 0.0433, "mean_absolute_difference_as_percent_of_the_mean_size": 3.1, "mean_absolute_difference_in_changes_between_members_as_percent_of_their_mean_size": 19.2}, "RPBE against r²SCAN+rVV10": {"on_each_member's_sign": {"agree": 6, "disagree": 0}, "on_each_pair's_order": {"agree": 14, "disagree": 0, "too_close_to_tell": 1}, "mean_difference": -0.16, "mean_absolute_difference_as_percent_of_the_mean_size": 9.2, "mean_absolute_difference_in_changes_between_members_as_percent_of_their_mean_size": 25.6}}}]}